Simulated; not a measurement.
{"formula": "Fe2HfSb", "space_group": "P6_3/mmc", "property": "plasma frequency and Fermi velocity", "method": {"name": "r²SCAN", "program": "The DFT code and BoltzTraP2 26.3.1", "known_error": "In our tests on 28 metals, its plasma frequencies missed the measured ones by 13% in the median and were mostly too high, most of all in the magnets Fe and FeSn, at 1.7 and 2.6 times the measured."}, "notes": ["BoltzTraP2 interpolated the bands from 6552 irreducible k-points. The sums over the Fermi surface are at 300 K, without spin–orbit coupling, averaged over magnetic domains. The plasma frequency is Drude's, unscreened. All electrons are taken to have one mean free path λ, which isn't calculated. Correlations that make electrons heavier are left out.", "These are the figures of the magnetic order that is given, and can change much with that order.", "The remaining notes are on the crystal's structure and ground state.", "r²SCAN puts the magnetic metals Cr, Fe and Co too low in energy beside many of their compounds, so one that has been made can seem unstable, most of all where that element is among its competing phases.", "r²SCAN can give a metal moments that are too large, or that the real one lacks, and can choose the wrong order."], "values": {"plasma_frequency_eV": 2.57, "rms_fermi_velocity_1e5_m_per_s": 2.76, "resistivity_times_mean_free_path_1e-16_ohm_m2": 22.0, "lowest_plasma_frequency_eV": 1.55, "highest_plasma_frequency_eV": 2.96, "resistivity_times_mean_free_path_along_best_axis_1e-16_ohm_m2": 17.1, "resistivity_times_mean_free_path_along_worst_axis_1e-16_ohm_m2": 51.3}, "structure": {"cell": {"a": 4.3, "c": 8.152}, "sites": [["Fe", "4f", "1/3", "2/3", 0.6035], ["Hf", "2c", "1/3", "2/3", 0.25], ["Sb", "2a", 0, 0, 0]], "relaxed_in": "r²SCAN", "starting_structure": "a calculated one from the Alexandria database"}, "ground_state": {"method": "r²SCAN", "program": "dft", "energy_above_hull_meV_per_atom": 193, "magnetic_order": "antiferromagnetic"}, "notes_on_the_results": {"notes": ["The plasma frequency is 2.96 eV in the ab plane and 1.55 along c, with a root mean square of 2.57. On their own k-mesh, these sums have 0.54 states per eV and atom at the Fermi level.", "The resistivity times λ is 17.1 × 10⁻¹⁶ Ω m² in the ab plane and 51.3 along c, with a harmonic mean of 22.0."]}, "run_times": {"this_property": ["r²SCAN single point with band energies, 32 runs (16 atoms, 360 k-points, spin-polarised): from 51 s (bands at 63 k-points) to 3.9 min (bands at 320 k-points) on 16 vCPUs (Intel Xeon), summing to 71 min.", "BoltzTraP2, band interpolation and Boltzmann transport, 5 runs (16 atoms, 20 bands): from 7 s (63 irreducible k-points) to 51 s (2,376 irreducible k-points) on 4 vCPUs (AMD EPYC), summing to 86 s.", "BoltzTraP2, band interpolation and Boltzmann transport (16 atoms, 20 bands, 6,552 irreducible k-points): 2.5 min on 32 vCPUs (AMD EPYC).", "Together these used 20 vCPU-hours."]}}